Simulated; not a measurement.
{"formula": "Cu3FeS8", "space_group": "R-3", "property": "Mössbauer parameters", "of": {"nucleus": "57Fe"}, "method": {"name": "r²SCAN", "program": "dft", "known_error": "In our tests its isomer shifts missed 37 measured ones by 0.07 mm/s on average, and its splittings were typically a quarter off, but far more in FeSi, FeP and FeSe and where d orbitals are nearly degenerate."}, "notes": ["The parameters are for atoms at rest. Velocities are for the γ ray of 14.41 keV. The splitting has the sign of eQVzz, for the excited level's tabulated quadrupole moment Q of +160 mb (Stone, IAEA, INDC(NDS)-0833, 2021).", "The isomer shift is against α-iron, at room temperature, from the density at the nucleus by a straight line that is fitted to the measured shifts of 37 sites."], "values": {"sites": {"Fe": {"isomer_shift_mm_per_s": 0.39, "quadrupole_splitting_mm_per_s": 0.14, "Vzz_1e21_V_per_m2": 0.82, "asymmetry": 0, "Vzz_axis": "along c"}}}, "structure": {"cell": {"a": 8.005, "c": 9.92}, "sites": [["Cu", "9d", 0.5, 0, 0.5], ["Fe", "3b", 0, 0, 0.5], ["S", "6c", 0, 0, 0.1014], ["S", "18f", 0.0289, 0.2538, 0.3732]], "relaxed_in": "r²SCAN", "starting_structure": "a calculated one from the Materials Project"}, "ground_state": {"method": "r²SCAN", "program": "dft", "energy_above_hull_meV_per_atom": 21, "magnetic_order": "none"}, "notes_on_the_results": {"notes": ["At Fe, a coarser mesh of k-points changes the quadrupole splitting by 0.01 mm/s.", "By Löwdin's projections, Fe's d orbitals hold 6.90 electrons, and dxy + dx²−y² − (dxz + dyz)/2 − dz² is +0.02, with z along the axis of Vzz. These counts move charge from anions to cations, so they compare only between sites with like neighbours, and to about 0.03 electron. A positive imbalance makes Vzz more positive, but uneven p orbitals, which aren't counted, often outweigh it."]}, "run_times": {"this_property": ["r²SCAN single point with electric field gradients, 2 runs (12 atoms): 10 s (432 k-points) and 19 s (1,024 k-points) on 16 vCPUs (AMD EPYC).", "r²SCAN single point (12 atoms, 432 k-points): 11 s on 16 vCPUs (AMD EPYC).", "Together these used 11 vCPU-minutes."]}}